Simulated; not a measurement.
{"formula": "Ca3Zn2Sn3", "space_group": "Cmcm", "property": "relaxed structure and formation energy", "method": {"name": "r²SCAN", "program": "dft", "known_error": "On alloys and other crystals with few anions or none in our tests, it missed measured formation enthalpies by 0.05 eV per atom and volumes by 1.5% on average. Its competing phases and elements may have used any of our builds. Put on one zero, their energies agreed within 0.13 meV per atom in nine of ten, but about one magnetic run in fifty ended in another state."}, "notes": ["A learned potential took the relaxation's first steps, and DFT finished it. No distortion of lower symmetry was looked for, except any that an order of spins or orbitals brings, so the crystal may be unstable against one.", "The values with spin–orbit coupling rest on a further run, with no atom moved. All the others leave it out.", "The hull is built from a list of measured and predicted phases of these elements, in the same method. Most of those were relaxed by a learned potential and then loosely by DFT, which in a few left the potential's cell as it was.", "The states at the Fermi level are averaged over about 0.1 eV.", "A label such as Ca1 counts that element's sites, in the structure's order.", "The formation energy is relative to fcc Ca, hcp Zn and grey Sn.", "Our list of phases has no other structure of this formula, so none was compared.", "r²SCAN puts grey tin, the reference for Sn, about 0.1 eV per atom too far below white tin, the metal (against the real difference in Mehl et al., arXiv:2010.07168). So a metal's formation energy can be about 0.1 eV too high for each Sn atom, as our fit to measured intermetallics also finds, with a wide scatter. That changes its energy above the hull only where elemental Sn is a competing phase."], "values": {"formation_energy_eV_per_atom": -0.589, "energy_above_hull_meV_per_atom": 41, "cohesive_energy_eV_per_atom": 2.96, "band_gap_eV": 0.0, "states_at_fermi_level_per_eV_per_atom": 0.18, "unenhanced_sommerfeld_coefficient_mJ_per_K2_per_mol_of_atoms": 0.43, "density_g_per_cm3": 4.95, "volume_Å3_per_atom": 25.46, "magnetic_order": "none", "formation_energy_with_spin_orbit_eV_per_atom": -0.59, "band_gap_with_spin_orbit_eV": 0.0, "states_at_fermi_level_with_spin_orbit_per_eV_per_atom": 0.19, "dimensions_of_bonding": 3, "is_polar": false, "nearest_neighbours_Å": {"Zn–Sn": 2.73, "Ca–Zn": 3.24, "Ca–Sn": 3.27}, "neighbours": {"Ca1": "5 Sn (4 at 3.27 and 1 at 3.33 Å), 4 Zn at 3.42 Å and 6 Ca (2 at 3.75 and 4 at 4.08 Å)", "Ca2": "4 Zn (2 at 3.24, 1 at 3.39 and 1 at 3.52 Å), 7 Sn (4 at 3.30, 1 at 3.46 and 2 at 3.48 Å) and 4 Ca (1 at 3.75, 1 at 3.91 and 2 at 4.08 Å)", "Zn": "4 Sn (1 at 2.73, 2 at 2.75 and 1 at 2.83 Å) and 6 Ca at 3.24 to 3.52 Å", "Sn1": "2 Zn at 2.73 Å (117° apart) and 7 Ca (2 at 3.27, 4 at 3.30 and 1 at 3.33 Å)", "Sn2": "3 Zn (2 at 2.75 and 1 at 2.83 Å), 1 Sn at 2.92 Å and 6 Ca at 3.27 to 3.48 Å"}, "shortest_distances_of_other_pairs_Å": {"Zn–Zn": 3.94}, "lowest_mixture_of_other_formulas": [{"formula": "CaZnSn", "space_group": "P6_3mc", "share_of_atoms": 0.75, "formation_energy_eV_per_atom": -0.59, "structure_is_from": "the Materials Project"}, {"formula": "CaSn", "space_group": "Cmcm", "share_of_atoms": 0.25, "formation_energy_eV_per_atom": -0.75, "structure_is_from": "the Materials Project"}], "energy_above_that_mixture_meV_per_atom": 41}, "structure": {"cell": {"a": 4.716, "b": 11.197, "c": 15.426}, "sites": [["Ca", "4c", 0, 0.1387, 0.25], ["Ca", "8f", 0, 0.4123, 0.1096], ["Zn", "8f", 0, 0.2857, 0.5991], ["Sn", "4c", 0, 0.8417, 0.25], ["Sn", "8f", 0, 0.1192, 0.0387]], "relaxed_in": "r²SCAN", "before_relaxation": {"source": "a calculated one from the Alexandria database", "space_group": "Cmcm", "cell": {"a": 4.723, "b": 11.272, "c": 15.56}, "sites": [["Ca", "4c", 0, 0.1426, 0.25], ["Ca", "8f", 0, 0.4161, 0.1101], ["Zn", "8f", 0, 0.2842, 0.6016], ["Sn", "4c", 0, 0.8485, 0.25], ["Sn", "8f", 0, 0.1207, 0.0396]]}}, "notes_on_the_results": {"notes": ["The relaxed crystal is itself among the listed phases, one from Alexandria.", "No moments survive from a start with parallel spins.", "It has no gap, as the valence and conduction bands overlap, by at least 0.64 eV.", "With spin–orbit coupling it has no gap, as the valence and conduction bands overlap by at least 0.64 eV. Without it there is none, as they overlap by at least 0.64 eV. The two overlaps come from different k-points, so a change in them needn't all be the coupling's."]}, "run_times": {"relaxation_and_ground_state": ["The learned potential PET-MAD, first guess at the structure, which DFT may not use (16 atoms): 11 s on 4 vCPUs (Intel Xeon).", "r²SCAN single point, 4 runs (16 atoms): from 22 s (96 k-points, light settings) to 62 s (288 k-points) on 4 vCPUs (Intel Xeon), summing to 2.5 min.", "r²SCAN relaxation (16 atoms, 120 k-points, 7 steps): 83 s on 4 vCPUs (Intel Xeon 6975P-C).", "r²SCAN single point with band energies, 3 runs (16 atoms, 120 k-points): from 31 s (bands at 7 k-points) to 62 s (bands at 14 k-points) on 4 vCPUs, summing to 2.4 min.", "r²SCAN single point with density of states (16 atoms, 54 k-points, 432-point k-mesh for the density of states): 13 s on 16 vCPUs (Intel Xeon 6975P-C).", "r²SCAN+SOC single point with density of states (16 atoms, 54 k-points, 432-point k-mesh for the density of states): 56 s on 16 vCPUs (AMD EPYC).", "r²SCAN+SOC single point with band energies (16 atoms, 54 k-points, bands at 12 k-points): 19 s on 16 vCPUs (AMD EPYC).", "Together these used 50 vCPU-minutes."]}}